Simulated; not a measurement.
{"formula": "BiSn3Te4", "space_group": "R-3m", "property": "orbital make-up of the electronic states", "method": {"name": "r²SCAN+rVV10, with Löwdin's projections of the states", "program": "our DFT code", "known_error": "In our tests on 61 crystals, our DFT code and VASP agreed within 0.05 eV on a centre and 1 point on a share nine times in ten, but another choice of orbitals often changes a share by 10 to 60% of itself, and typically moves a centre by 0.1 eV, or by 0.3 for an early metal's d and 0.7 for a metal's p."}, "notes": ["Our DFT code projects the states on free atoms' orbitals, made orthogonal by Löwdin's method, and our own script averages over energy, so counts and shares are approximate.", "A shell's centre is the mean energy of the middle 80% of its filled states, over all its element's atoms, and its marks are the means around their 10% and 90% points. Its count includes its share of the bonds, so a formally empty shell has one too.", "Energies are from the Fermi level, and states are counted down to −17 eV. A shell may have gaps between its marks, so its centre is a mean and needn't be a level. Weight in a distant band can pull a mark far out, and the centre too.", "Densities of states are of both spins, and are converged to about 5%, except beside narrow peaks and in dips. Those at the Fermi level are averaged over about 0.1 eV, so beside a steep edge they take in its tail.", "The rest of the states lies in shells that aren't named, such as most elements' outer s, or in no orbital, as between the atoms.", "These states are calculated without spin–orbit coupling, which would split Bi 6p, Sn 5p and Te 5p."], "structure": {"cell": {"a": 4.589, "c": 41.88}, "sites": [["Bi", "3a", 0, 0, 0], ["Sn", "3b", 0, 0, 0.5], ["Sn", "6c", 0, 0, 0.2491], ["Te", "6c", 0, 0, 0.1249], ["Te", "6c", 0, 0, 0.3755]], "relaxed_in": "r²SCAN+rVV10", "starting_structure": "a calculated one from the Materials Project"}, "values": {"filled_shells": {"Bi 6s": {"electrons_per_atom": 2.0, "centre_eV": -11.56, "lower_mark_eV": -13.6, "upper_mark_eV": -6.2}, "Bi 6p": {"electrons_per_atom": 2.8, "centre_eV": -3.83, "lower_mark_eV": null, "upper_mark_eV": -0.6}, "Sn 5s": {"electrons_per_atom": 1.9, "centre_eV": -6.87, "lower_mark_eV": -9.8, "upper_mark_eV": -1.7}, "Sn 5p": {"electrons_per_atom": 2.0, "centre_eV": null, "lower_mark_eV": null, "upper_mark_eV": -1.1}, "Te 5s": {"electrons_per_atom": 1.8, "centre_eV": -11.99, "lower_mark_eV": -13.1, "upper_mark_eV": -7.7}, "Te 5p": {"electrons_per_atom": 4.3, "centre_eV": -3.56, "lower_mark_eV": -6.9, "upper_mark_eV": -1.6}}, "states_at_the_fermi_level_per_eV_per_atom": 0.53, "mean_states_per_eV_per_atom_in_ranges_from_the_fermi_level": {"−1.5 to 0 eV": 0.27, "−0.3 to 0 eV": 0.34, "0 to 0.3 eV": 0.57, "0 to 1.5 eV": 0.6}, "shares_at_the_fermi_level_percent": {"Sn 5p": 47, "Bi 6p": 31, "Te 5p": 10, "Te 5s": 7, "Sn 5s": 1, "the rest": 3}, "states_at_the_fermi_level_per_eV_per_atom_of_its_element": {"Bi 6s": 0.002, "Bi 6p": 1.31, "Sn 5s": 0.017, "Sn 5p": 0.67, "Te 5s": 0.076, "Te 5p": 0.11}}, "ground_state": {"method": "r²SCAN+rVV10", "program": "our DFT code", "energy_above_hull_meV_per_atom": 69, "magnetic_order": "none"}, "notes_on_the_results": {"notes": ["Part of Sn 5p lies far down, among the s bands, which pull its lower mark down to −11.0 eV, and can pull its centre too, which comes out at −4.24 eV, so neither is given as a value.", "Part of Bi 6p lies far down, among the s bands, which pull its lower mark down to −9.0 eV, so that isn't given as a value.", "Within 1.5 eV of the Fermi level the density of states, per eV and atom and averaged over about 0.1 eV, is highest (0.85) at +0.45 eV. Within 1.5 eV of the Fermi level it is lowest (0.020) at −0.60 eV."]}, "run_times": {"this_property": ["Our DFT code, r²SCAN+rVV10 single point with density of states (8 atoms, 9×9×9 k-mesh, 17×17×17 k-mesh for the density of states): 82 s on 16 vCPUs (Intel Xeon)."]}}